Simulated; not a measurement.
{"series": "Co(PF3)2* → Co(PF3)* + PF3*, on the clean faces of conductors", "what_changes": "the face", "about": "These values are gathered from the members' own records, and the series may have further members that aren't given here. A pair of members is compared in the methods that have both. The methods disagree on it if two put it in opposite orders, each by more than any stated margin, and it's otherwise too close to tell if one is within that margin. Signs are counted likewise. A percentage is null where the mean size is within the margin. Agreement between methods doesn't show that they're right.", "quantities": [{"quantity": "the reaction's energy, in eV", "methods_and_checks": ["Plane-wave PAW DFT. rev-vdW-DF2 made the structures and vibrations, from starts that learned potentials proposed, and r²SCAN+rVV10, optB88-vdW and RPBE are single points on those structures. optB88-vdW is close kin to rev-vdW-DF2, so their agreement shows little, and RPBE has no dispersion, so it binds large fragments too weakly. A star marks what is adsorbed. Each fragment is alone in its cell on a clean face, where a film that grows is crowded and rough. Energies are electronic, with no zero-point energy unless they say so. Against 9 binding energies of H, O and small molecules on Ru, Rh and Ir, derived from measurements, the mean absolute error was 0.33 eV (29% of the mean size) in rev-vdW-DF2, 0.49 (43%) in r²SCAN+rVV10, 0.33 (29%) in optB88-vdW and 0.29 (25%) in RPBE. In rev-vdW-DF2, all of them were too strong. RPBE's error is mostly that of NH₃ and two alkanes, which it binds too weakly or not at all. In rev-vdW-DF2, 7 differences between them of over 0.2 eV (0.61 on average) were 25% off, and 100% had the right sign. So rev-vdW-DF2 missed our pass mark (0.2 eV and 25%, with differences under 50% off and 85% right in sign). Trends between faces are barely tested. No measured case had a halogen, a precursor or a large ligand, or was on Mo or a compound. In all 26 whole reactions that were checked against tabulated enthalpies (of metal halides, carbonyls and RuO₄), all four methods put the way from the gaseous precursor to the film too far uphill, by a mean 1.6 to 1.9 eV a molecule (47% to 57% of the mean size). Their spread doesn't show this error, and how it's shared among the steps is unknown."], "members": [{"member": "Co(0001)", "note": "Co(PF3)2* has a ligand that touches its Co only by another atom than the usual P, which is 3.13 Å away. Co(PF3)2* has a ligand that touches its Co only by another atom than the usual P, which is 3.13 Å away. Co(PF3)* has a ligand that touches its Co only by another atom than the usual P, which is 3.18 Å away. Co(PF3)* is 0.36 eV higher in rev-vdW-DF2 in the lowest pose found with no bond past the usual limit.", "rev-vdW-DF2": -0.12, "r²SCAN+rVV10": -0.13, "optB88-vdW": -0.1, "RPBE": -0.32}, {"member": "CoAl(110)", "note": "Co(PF3)* has a moment, but r²SCAN+rVV10 would make the whole slab a magnet. So that method ran without spin, and its energy includes rev-vdW-DF2's change with spin, of -0.38 eV.", "rev-vdW-DF2": -0.4, "optB88-vdW": -0.3, "RPBE": -0.38}, {"member": "CoSi(100)", "note": "Co(PF3)2* has a moment, but r²SCAN+rVV10 would make the whole slab a magnet. So that method ran without spin, and its energy includes rev-vdW-DF2's change with spin, of -0.09 eV. Co(PF3)2* is 0.27 eV higher in rev-vdW-DF2 in the lowest pose found with no bond past the usual limit. Co(PF3)* has a moment, but r²SCAN+rVV10 would make the whole slab a magnet. So that method ran without spin, and its energy includes rev-vdW-DF2's change with spin, of -0.07 eV.", "rev-vdW-DF2": -0.04, "r²SCAN+rVV10": 0.04, "optB88-vdW": -0.04, "RPBE": -0.11}, {"member": "CoSi₂(110)", "rev-vdW-DF2": -1.62, "r²SCAN+rVV10": -1.81, "optB88-vdW": -1.46, "RPBE": -1.59}, {"member": "CoSi₂(111)", "rev-vdW-DF2": -0.72, "r²SCAN+rVV10": -0.8, "optB88-vdW": -0.7, "RPBE": -0.87}]}, {"quantity": "the barrier, as the rise from the reactants to the highest of them, the top and the products, in eV", "methods_and_checks": ["Plane-wave PAW DFT. rev-vdW-DF2 made the structures and vibrations, from starts that learned potentials proposed, and r²SCAN+rVV10, optB88-vdW and RPBE are single points on those structures. optB88-vdW is close kin to rev-vdW-DF2, so their agreement shows little, and RPBE has no dispersion, so it binds large fragments too weakly. A star marks what is adsorbed. Each fragment is alone in its cell on a clean face, where a film that grows is crowded and rough. Energies are electronic, with no zero-point energy unless they say so. Against 15 barriers of small molecules on Ru, Rh, Ir and NiAl, derived from measurements (three are those of functionals that match molecular beams, one of them RPBE), the mean absolute error was 0.41 eV (46% of the mean size) in rev-vdW-DF2, 0.50 (55%) in r²SCAN+rVV10, 0.35 (39%) in optB88-vdW and 0.16 (18%) in RPBE. On average rev-vdW-DF2 put the 7 from the gas 0.56 eV (77%) too low, the 5 splittings on the surface 0.29 eV (31%) too low and the 3 recombinations 0.28 eV (22%) too high. In rev-vdW-DF2, 29 differences between them of over 0.2 eV (0.87 on average) were 58% off, and 86% had the right sign. So rev-vdW-DF2 missed our pass mark (0.2 eV and 25%, with differences under 50% off and 85% right in sign). RPBE met it. Trends between faces are barely tested. No measured case had a halogen, a precursor or a large ligand, or was on Mo or a silicide. In all 26 whole reactions that were checked against tabulated enthalpies (of metal halides, carbonyls and RuO₄), all four methods put the way from the gaseous precursor to the film too far uphill, by a mean 1.6 to 1.9 eV a molecule (47% to 57% of the mean size). Their spread doesn't show this error, and how it's shared among the steps is unknown."], "members": [{"member": "Co(0001)", "note": "The saddle's mode hardly changes the reacting Co–P distance, so it's mainly another motion, such as a turn, a slide or an approach to the slab. Further bonds part past its top. Co(PF3)2* has a ligand that touches its Co only by another atom than the usual P, which is 3.13 Å away. Co(PF3)2* has a ligand that touches its Co only by another atom than the usual P, which is 3.13 Å away. Co(PF3)* has a ligand that touches its Co only by another atom than the usual P, which is 3.18 Å away. Co(PF3)* is 0.36 eV higher in rev-vdW-DF2 in the lowest pose found with no bond past the usual limit.", "rev-vdW-DF2": 0.19, "r²SCAN+rVV10": 0.14, "optB88-vdW": 0.22, "RPBE": 0.16}, {"member": "CoAl(110)", "note": "The saddle's mode hardly changes the reacting Co–F distance, so it's mainly another motion, such as a turn, a slide or an approach to the slab. Co(PF3)* has a moment, but r²SCAN+rVV10 would make the whole slab a magnet. So that method ran without spin, and its energy includes rev-vdW-DF2's change with spin, of -0.38 eV. The top has a moment, but r²SCAN+rVV10 would make the whole slab a magnet. So that method ran without spin, and its energy includes rev-vdW-DF2's change with spin, of -0.13 eV. ", "optB88-vdW": 0.28, "RPBE": 0.21}, {"member": "CoSi(100)", "note": "On the lowest proposed path DFT found no saddle, and its start relaxed straight to the products. Co(PF3)2* has a moment, but r²SCAN+rVV10 would make the whole slab a magnet. So that method ran without spin, and its energy includes rev-vdW-DF2's change with spin, of -0.09 eV. Co(PF3)2* is 0.27 eV higher in rev-vdW-DF2 in the lowest pose found with no bond past the usual limit. Co(PF3)* has a moment, but r²SCAN+rVV10 would make the whole slab a magnet. So that method ran without spin, and its energy includes rev-vdW-DF2's change with spin, of -0.07 eV.", "r²SCAN+rVV10": 0.15, "optB88-vdW": 0.0, "RPBE": 0.0}, {"member": "CoSi₂(110)", "rev-vdW-DF2": 0.39, "r²SCAN+rVV10": 0.46, "optB88-vdW": 0.45, "RPBE": 0.47}, {"member": "CoSi₂(111)", "rev-vdW-DF2": 0.82, "r²SCAN+rVV10": 0.88, "optB88-vdW": 0.81, "RPBE": 0.76}]}]}